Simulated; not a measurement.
{"formula": "C4H4Li2O6", "space_group": "Cc", "property": "electric field gradients and quadrupole couplings", "method": {"name": "r²SCAN+rVV10", "program": "dft", "known_error": "In our tests on 74 crystals, 83 quadrupole couplings of various elements lay typically 10% from the measured ones, and within 25% four times in five, though small ones can be far off."}, "notes": ["The gradients are for atoms at rest. Vzz is the tensor's principal value of largest size. A coupling is the size of eQVzz/h, for the isotope's tabulated quadrupole moment Q (Stone, IAEA, INDC(NDS)-0833, 2021). A site's number counts its element's sites in the structure's order.", "Our tests had no ²H. Where water or a CH₃, NH₃ or NH₄ group turns, a measured coupling is an average, and can be far smaller.", "The remaining notes are on the crystal's structure and ground state.", "The gap in r²SCAN+rVV10 is typically 20 to 30% too narrow, by our tests."], "caution": "Some of these results are doubtful; see the notes after them.", "values": {"sites": {"Li1": {"Vzz_1e21_V_per_m2": -0.11, "asymmetry": 0.81, "Vzz_axis": "at 41° to its shortest bond (to O)", "isotope": "7Li", "quadrupole_coupling_size_MHz": 0.107, "highest_NQR_line_MHz": 0.059}, "Li2": {"Vzz_1e21_V_per_m2": -0.12, "asymmetry": 0.52, "Vzz_axis": "at 46° to its shortest bond (to O)", "isotope": "7Li", "quadrupole_coupling_size_MHz": 0.116, "highest_NQR_line_MHz": 0.061}, "H1": {"Vzz_1e21_V_per_m2": 2.68, "asymmetry": 0.22, "isotope": "2H", "quadrupole_coupling_size_MHz": 0.185, "highest_NQR_line_MHz": 0.149}, "H2": {"Vzz_1e21_V_per_m2": 2.79, "asymmetry": 0.21, "isotope": "2H", "quadrupole_coupling_size_MHz": 0.193, "highest_NQR_line_MHz": 0.155}, "H3": {"Vzz_1e21_V_per_m2": 2.53, "asymmetry": 0.06, "isotope": "2H", "quadrupole_coupling_size_MHz": 0.175, "highest_NQR_line_MHz": 0.134}, "H4": {"Vzz_1e21_V_per_m2": 2.54, "asymmetry": 0.06, "isotope": "2H", "quadrupole_coupling_size_MHz": 0.176, "highest_NQR_line_MHz": 0.134}, "C1": {"Vzz_1e21_V_per_m2": 4.1, "asymmetry": 0.34}, "C2": {"Vzz_1e21_V_per_m2": 3.14, "asymmetry": 0.36}, "C3": {"Vzz_1e21_V_per_m2": 3.21, "asymmetry": 0.28}, "C4": {"Vzz_1e21_V_per_m2": 4.14, "asymmetry": 0.4}, "O1": {"Vzz_1e21_V_per_m2": -11.9, "asymmetry": 0.7, "isotope": "17O", "quadrupole_coupling_size_MHz": 7.34, "highest_NQR_line_MHz": 2.04}, "O2": {"Vzz_1e21_V_per_m2": -12.6, "asymmetry": 0.59, "isotope": "17O", "quadrupole_coupling_size_MHz": 7.78, "highest_NQR_line_MHz": 2.2}, "O3": {"Vzz_1e21_V_per_m2": -11.9, "asymmetry": 0.73, "isotope": "17O", "quadrupole_coupling_size_MHz": 7.34, "highest_NQR_line_MHz": 2.03}, "O4": {"Vzz_1e21_V_per_m2": 15.8, "asymmetry": 0.96, "isotope": "17O", "quadrupole_coupling_size_MHz": 9.76, "highest_NQR_line_MHz": 2.6}, "O5": {"Vzz_1e21_V_per_m2": 15.5, "asymmetry": 1.0, "isotope": "17O", "quadrupole_coupling_size_MHz": 9.62, "highest_NQR_line_MHz": 2.55}, "O6": {"Vzz_1e21_V_per_m2": -12.9, "asymmetry": 0.54, "isotope": "17O", "quadrupole_coupling_size_MHz": 7.97, "highest_NQR_line_MHz": 2.28}}}, "structure": {"cell": {"a": 9.644, "b": 5.346, "c": 11.136, "beta": 93.75}, "sites": [["Li", "4a", 0, 0.0352, 0], ["Li", "4a", 0.2178, 0.4008, 0.1416], ["H", "4a", 0.1855, 0.084, 0.7068], ["H", "4a", 0.2454, 0.278, 0.4254], ["H", "4a", 0.3162, 0.1074, 0.9201], ["H", "4a", 0.4119, 0.1742, 0.724], ["C", "4a", 0.0331, 0.4762, 0.4408], ["C", "4a", 0.379, 0.0145, 0.2484], ["C", "4a", 0.3874, 0.0341, 0.3875], ["C", "4a", 0.4773, 0.2034, 0.1978], ["O", "4a", 0.0771, 0.2564, 0.4284], ["O", "4a", 0.1003, 0.3506, 0.9946], ["O", "4a", 0.1056, 0.341, 0.7152], ["O", "4a", 0.2436, 0.0694, 0.2016], ["O", "4a", 0.3484, 0.2757, 0.4234], ["O", "4a", 0.4257, 0.392, 0.1439]], "relaxed_in": "r²SCAN+rVV10", "starting_structure": "a measured one from the Crystallography Open Database"}, "ground_state": {"method": "r²SCAN+rVV10", "program": "dft", "energy_above_hull_meV_per_atom": 128, "magnetic_order": "none"}, "notes_on_the_results": {"notes": ["Where the asymmetry is near 1, Vzz's sign and axis say little."]}, "run_times": {"this_property": ["r²SCAN+rVV10 single point with electric field gradients (32 atoms, 144 k-points): 10 s on 16 vCPUs (AMD EPYC)."]}}